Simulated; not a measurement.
{"material": "amorphous SiO₂/largely crystalline HfO₂ with an oxide layer of 50% C and 50% Ta", "family": "dipole layers between amorphous silica and largely crystalline hafnia", "design": {"dopant": "Ta", "codopant": "C", "share": 50}, "added_cations_1e14_per_cm2": {"C": 3.63, "Ta": 3.63}, "method": "Learned potentials made this structure. NEP89 quenched the two films, and PET-MAD relaxed them, and then, with every mass set to 25 u, melted the middle of the stack at 5000 K, held it at 3200 K for 4.5 ps, cooled it to 1400 K in 9 ps and then to 100 K, and relaxed it. r²SCAN at 500 eV (PAW, Γ point, dipole correction) then relaxed it for up to 12 steps, towards 0.12 eV/Å. Atoms tagged 0 stayed where the potentials put them, and those tagged 2 moved as one body. The undoped stacks' and crystalline oxides' values were calculated beforehand in the DFT code, with the same PAW files. A threshold shift is the vacuum step of a blank, which is the same stack with a layer of HfO₂, less this stack's. In trials with C alone, no chain of bonds joined the silica to the hafnia in 12 of 16 cells. The shift of such a cell is that of two separate faces with the oxide between them, and not of a bonded gate stack. About half of the carbon was free CO₂.", "check_against_measurements": "This method missed its check: for six elements, differences between mean shifts were 0.32 V off, where 0.25 was allowed and predicting no change gives 0.44. That supports a large change's direction, and not its size. The other quantities are unchecked.", "limits": "There is no silicon channel, gate metal or fixed charge, and the layer was put at the interface by hand. The potentials have no explicit long-range electrostatics. PET-MAD's energies favour large dipoles more than r²SCAN's do, so it probably exaggerates differences between layers. The slab's free faces can set its gap. The melt's height is fixed by an assumed volume for each oxide, which the added thickness mostly repeats.", "note": "This is one small glass. Its step scatters from glass to glass by 0.6 to 1.2 V, depending on the layer, so only the mean of many is a prediction. A state's shares are as the DFT code divides it among the atoms, and another division would give other shares.", "zero_of_the_shifts": "The blank only adds HfO₂ to HfO₂, which should shift nothing, yet its vacuum step lies 0.26 ± 0.05 V from that of the stack with no layer, for an unknown cause. So the zero of these shifts is unsure by about that much, and those from the blank were mostly more negative than the measured ones.", "threshold_shift_of_all_cells_V": {"mean": -0.28, "standard_error": 0.088, "cells": 122, "mean_from_the_stack_with_no_layer": -0.017}, "r2SCAN": {"vacuum_step_hafnia_less_silica_eV": -0.948, "slab_gap_eV": 4.004, "highest_filled_state_shares": {"O": 0.95, "Si": 0.0, "Hf": 0.04, "Ta": 0.0, "C": 0.0}, "lowest_empty_state_shares": {"O": 0.34, "Si": 0.0, "Hf": 0.04, "Ta": 0.6, "C": 0.01}, "threshold_shift_V": -0.882, "largest_force_left_eV_per_angstrom": 0.337, "dopants": {"C": {"effective_coordination_number": 2.0, "oxygen_bond_angstrom": 1.162, "share_of_its_oxygens_on_Si": 0.0, "share_of_its_oxygens_on_Hf": 0.0}, "Ta": {"effective_coordination_number": 4.76, "oxygen_bond_angstrom": 1.919, "share_of_its_oxygens_on_Si": 0.14, "share_of_its_oxygens_on_Hf": 0.5}}, "Si_O_Si_bridges": 47, "oxygens_on_one_Si": 2, "O_O_bonds": 0}, "structure_from_the_learned_potentials": {"cell_angstrom": [10.5, 10.5, 30.0], "elements": "O O Si O O Si O O O O Si Si O Si O O Si Si Si O Si O O O Si Si O O O O Si Si O O O O Si O O O O O Si O Si Si O Si O O O O Si O O O O O O O O Si O Si Si Si O O Si O O O O O Hf O O O O O O Hf Hf Hf Hf O Hf Hf O O O O O O O Hf O Hf O O O O O O Hf O Hf Hf O O Hf O Hf O O O O O Hf Hf Hf O O Hf O O O Hf O O O Hf Hf O O Hf O O O O Hf Hf O O Ta O O Ta Ta O C O O C O O O O O O Ta O C O O O O O C O", "tags": "10011100110111100111001010010100011010000001010000110001011001111111010121122121211112211111222221211221122211222122111111112222111221221211222211111111111111111111111111", "positions_angstrom": [[7.996, 6.869, 10.141], [4.109, 6.675, 7.364], [1.584, 4.051, 7.887], [8.478, 9.22, 11.837], [5.848, 6.292, 11.358], [2.172, 4.633, 10.87], [2.352, 7.379, 5.611], [8.678, 5.124, 7.504], [4.196, 1.275, 10.28], [9.078, 3.309, 9.592], [1.629, 8.667, 6.331], [6.787, 5.691, 10.201], [9.584, 6.865, 12.094], [1.234, 8.936, 9.494], [6.185, 0.17, 11.797], [1.655, 8.47, 7.958], [7.398, 9.168, 8.42], [10.211, 5.454, 12.596], [7.697, 0.064, 11.243], [4.725, 2.138, 12.711], [3.836, 0.393, 6.189], [2.869, 3.189, 7.419], [10.447, 5.673, 14.189], [0.127, 3.354, 7.723], [3.604, 3.309, 12.901], [7.943, 5.652, 6.14], [7.91, 9.407, 5.32], [10.187, 8.524, 9.921], [6.96, 10.434, 7.5], [1.987, 8.314, 10.809], [5.672, 6.67, 7.784], [6.789, 10.482, 5.879], [5.194, 10.15, 5.639], [1.876, 10.484, 9.425], [3.939, 7.576, 12.311], [5.534, 3.272, 6.545], [9.056, 7.896, 10.972], [0.074, 8.82, 5.843], [6.182, 8.06, 8.48], [6.534, 6.389, 6.452], [7.602, 4.289, 5.268], [2.514, 9.981, 5.937], [3.943, 3.288, 6.19], [4.133, 9.257, 9.896], [9.007, 8.393, 6.046], [3.449, 8.789, 11.343], [3.984, 0.674, 7.794], [2.973, 6.073, 6.358], [8.116, 2.613, 7.171], [3.692, 1.853, 5.435], [9.36, 4.085, 12.173], [1.554, 4.316, 9.463], [9.042, 3.619, 8.019], [3.614, 4.779, 5.536], [7.008, 1.477, 5.235], [3.436, 5.616, 10.654], [8.846, 6.849, 5.493], [2.667, 3.27, 11.58], [7.141, 4.21, 10.816], [8.65, 8.45, 7.644], [5.913, 5.393, 8.752], [3.523, 0.183, 9.274], [8.279, 1.635, 11.425], [8.452, 3.265, 11.067], [4.696, 0.82, 11.766], [4.365, 6.058, 11.906], [1.365, 5.926, 20.935], [6.438, 4.118, 19.13], [7.038, 2.917, 6.005], [7.703, 10.03, 9.723], [1.665, 5.462, 7.109], [3.648, 10.146, 12.256], [0.421, 5.966, 24.759], [3.416, 2.958, 16.924], [2.526, 4.267, 20.645], [8.061, 7.707, 22.75], [5.341, 0.712, 22.945], [1.433, 2.367, 20.221], [8.106, 2.455, 24.704], [3.951, 9.491, 21.052], [0.416, 2.466, 24.764], [5.107, 9.428, 19.279], [2.523, 7.682, 20.66], [10.434, 6.042, 19.342], [5.291, 6.001, 19.362], [0.414, 9.468, 24.765], [6.814, 4.206, 24.332], [7.732, 7.734, 20.615], [6.711, 5.96, 20.854], [4.214, 4.847, 13.015], [3.934, 5.877, 21.077], [9.342, 4.219, 19.131], [8.062, 4.204, 22.746], [8.106, 9.452, 24.71], [5.341, 4.212, 22.942], [1.563, 7.717, 24.336], [0.091, 0.714, 22.948], [2.663, 0.733, 20.679], [2.811, 7.723, 22.749], [3.915, 2.485, 21.13], [6.376, 7.735, 19.007], [8.061, 0.703, 22.752], [5.341, 7.715, 22.944], [1.55, 4.71, 18.756], [5.295, 2.421, 19.522], [0.089, 7.716, 22.949], [4.226, 2.462, 23.231], [6.812, 7.707, 24.335], [3.983, 9.315, 17.315], [9.142, 7.753, 19.154], [1.561, 0.716, 24.339], [8.111, 5.951, 24.705], [9.477, 2.461, 23.233], [6.408, 0.743, 19.031], [5.665, 2.46, 24.759], [2.857, 9.468, 24.709], [6.662, 2.405, 20.981], [6.642, 9.479, 20.795], [7.863, 4.192, 20.622], [10.405, 9.33, 19.438], [10.304, 2.464, 19.024], [9.192, 2.451, 21.012], [9.379, 0.654, 19.135], [7.82, 0.688, 20.6], [2.812, 4.214, 22.746], [2.862, 5.967, 24.7], [2.859, 2.47, 24.708], [9.479, 5.96, 23.233], [6.805, 6.001, 14.451], [9.174, 9.469, 21.112], [2.429, 6.615, 16.892], [9.475, 9.463, 23.236], [6.81, 0.707, 24.336], [6.76, 10.304, 14.783], [5.668, 5.96, 24.756], [4.229, 5.963, 23.227], [9.202, 5.952, 21.049], [0.091, 4.211, 22.948], [10.178, 6.146, 17.176], [1.412, 9.618, 20.762], [1.566, 4.214, 24.334], [4.224, 9.464, 23.234], [5.664, 9.46, 24.762], [2.812, 0.721, 22.752], [2.272, 9.465, 16.672], [8.014, 3.316, 15.161], [8.215, 2.433, 17.29], [1.989, 2.466, 15.883], [0.821, 6.348, 15.816], [3.911, 4.143, 19.186], [6.096, 0.61, 15.284], [1.726, 4.529, 15.894], [1.194, 10.103, 18.008], [7.514, 6.802, 14.898], [0.072, 1.765, 14.342], [1.148, 7.69, 19.151], [2.316, 0.556, 15.675], [0.587, 2.363, 17.159], [5.455, 1.429, 15.796], [3.906, 0.792, 19.169], [3.073, 4.882, 17.429], [8.232, 7.597, 15.342], [8.121, 2.889, 16.226], [1.14, 5.349, 11.867], [4.766, 5.624, 17.388], [2.685, 2.87, 14.133], [1.174, 8.262, 15.58], [0.509, 0.252, 12.642], [0.296, 1.004, 13.482], [3.926, 7.632, 19.297]]}, "structure_after_r2SCAN": {"cell_angstrom": [10.5, 10.5, 30.0], "elements": "O O Si O O Si O O O O Si Si O Si O O Si Si Si O Si O O O Si Si O O O O Si Si O O O O Si O O O O O Si O Si Si O Si O O O O Si O O O O O O O O Si O Si Si Si O O Si O O O O O Hf O O O O O O Hf Hf Hf Hf O Hf Hf O O O O O O O Hf O Hf O O O O O O Hf O Hf Hf O O Hf O Hf O O O O O Hf Hf Hf O O Hf O O O Hf O O O Hf Hf O O Hf O O O O Hf Hf O O Ta O O Ta Ta O C O O C O O O O O O Ta O C O O O O O C O", "tags": "10011100110111100111001010010100011010000001010000110001011001111111010121122121211112211111222221211221122211222122111111112222111221221211222211111111111111111111111111", "positions_angstrom": [[7.995, 6.873, 10.134], [4.109, 6.675, 7.364], [1.584, 4.051, 7.887], [8.502, 9.222, 11.842], [5.841, 6.3, 11.343], [2.179, 4.608, 10.882], [2.352, 7.379, 5.611], [8.678, 5.124, 7.504], [4.224, 1.26, 10.283], [9.057, 3.296, 9.582], [1.629, 8.667, 6.331], [6.784, 5.695, 10.198], [9.582, 6.849, 12.08], [1.239, 8.94, 9.493], [6.188, 0.134, 11.822], [1.655, 8.47, 7.958], [7.398, 9.168, 8.42], [10.19, 5.424, 12.572], [7.693, 0.05, 11.25], [4.754, 2.132, 12.708], [3.836, 0.393, 6.189], [2.869, 3.189, 7.419], [10.382, 5.588, 14.163], [0.127, 3.354, 7.723], [3.623, 3.291, 12.932], [7.943, 5.652, 6.14], [7.91, 9.407, 5.32], [10.193, 8.528, 9.923], [6.96, 10.434, 7.5], [1.99, 8.315, 10.806], [5.672, 6.67, 7.784], [6.789, 10.482, 5.879], [5.194, 10.15, 5.639], [1.889, 10.483, 9.428], [3.934, 7.567, 12.314], [5.534, 3.272, 6.545], [9.062, 7.89, 10.968], [0.074, 8.82, 5.843], [6.182, 8.06, 8.48], [6.534, 6.389, 6.452], [7.602, 4.289, 5.268], [2.514, 9.981, 5.937], [3.943, 3.288, 6.19], [4.138, 9.248, 9.9], [9.007, 8.393, 6.046], [3.452, 8.783, 11.349], [3.984, 0.674, 7.794], [2.973, 6.073, 6.358], [8.116, 2.613, 7.171], [3.692, 1.853, 5.435], [9.346, 4.056, 12.147], [1.582, 4.285, 9.466], [9.042, 3.619, 8.019], [3.614, 4.779, 5.536], [7.008, 1.477, 5.235], [3.437, 5.599, 10.673], [8.846, 6.849, 5.493], [2.669, 3.259, 11.618], [7.129, 4.212, 10.808], [8.65, 8.45, 7.644], [5.913, 5.393, 8.752], [3.535, 0.178, 9.279], [8.246, 1.629, 11.414], [8.426, 3.252, 11.053], [4.707, 0.808, 11.778], [4.371, 6.049, 11.916], [1.189, 5.79, 20.938], [6.297, 3.986, 19.133], [7.038, 2.917, 6.005], [7.691, 10.008, 9.733], [1.665, 5.462, 7.109], [3.644, 10.143, 12.256], [0.235, 5.835, 24.762], [3.31, 2.807, 16.959], [2.365, 4.143, 20.656], [7.875, 7.576, 22.753], [5.154, 0.581, 22.948], [1.277, 2.244, 20.215], [7.919, 2.324, 24.708], [3.776, 9.364, 21.057], [0.229, 2.335, 24.767], [4.953, 9.306, 19.289], [2.358, 7.562, 20.661], [10.275, 5.916, 19.338], [5.141, 5.885, 19.381], [0.228, 9.337, 24.768], [6.627, 4.075, 24.335], [7.579, 7.612, 20.612], [6.549, 5.831, 20.861], [4.241, 4.832, 13.02], [3.761, 5.755, 21.077], [9.198, 4.083, 19.124], [7.875, 4.073, 22.75], [7.919, 9.321, 24.714], [5.154, 4.08, 22.945], [1.377, 7.586, 24.339], [-0.096, 0.583, 22.951], [2.507, 0.614, 20.687], [2.625, 7.592, 22.752], [3.751, 2.356, 21.134], [6.221, 7.608, 19.013], [7.875, 0.572, 22.755], [5.154, 7.584, 22.947], [1.416, 4.591, 18.76], [5.149, 2.295, 19.529], [-0.098, 7.585, 22.952], [4.039, 2.331, 23.234], [6.625, 7.576, 24.338], [3.855, 9.221, 17.304], [8.982, 7.621, 19.143], [1.375, 0.585, 24.342], [7.924, 5.82, 24.708], [9.29, 2.33, 23.236], [6.274, 0.629, 19.025], [5.478, 2.329, 24.762], [2.67, 9.337, 24.712], [6.503, 2.276, 20.986], [6.474, 9.358, 20.789], [7.71, 4.063, 20.621], [10.249, 9.202, 19.398], [10.164, 2.335, 19.018], [9.031, 2.321, 21.003], [9.234, 0.541, 19.111], [7.672, 0.562, 20.591], [2.626, 4.083, 22.749], [2.676, 5.836, 24.703], [2.673, 2.338, 24.711], [9.292, 5.829, 23.236], [6.923, 6.843, 14.168], [9.01, 9.338, 21.09], [2.3, 6.472, 16.925], [9.288, 9.332, 23.24], [6.624, 0.576, 24.339], [6.229, 9.801, 15.015], [5.482, 5.829, 24.759], [4.042, 5.832, 23.23], [9.033, 5.825, 21.043], [-0.096, 4.08, 22.951], [10.043, 6.049, 17.161], [1.241, 9.52, 20.718], [1.38, 4.083, 24.337], [4.038, 9.333, 23.238], [5.477, 9.328, 24.766], [2.625, 0.59, 22.756], [2.166, 9.349, 16.606], [7.788, 3.782, 15.271], [8.109, 2.396, 17.113], [1.903, 2.355, 15.882], [0.719, 6.23, 15.823], [3.766, 4.016, 19.208], [5.832, 0.287, 15.487], [1.595, 4.396, 15.902], [1.022, 9.916, 17.913], [7.787, 7.398, 14.705], [0.068, 1.904, 14.26], [0.988, 7.558, 19.166], [2.204, 0.454, 15.614], [0.518, 2.222, 17.173], [5.453, 1.29, 15.94], [3.757, 0.662, 19.18], [2.945, 4.738, 17.456], [8.66, 7.949, 15.239], [7.95, 3.106, 16.198], [1.119, 5.324, 11.848], [4.638, 5.468, 17.408], [2.738, 2.829, 14.175], [1.153, 8.112, 15.499], [0.566, 0.764, 12.298], [0.329, 1.333, 13.268], [3.766, 7.513, 19.303]]}, "run_times": ["melt and quench of 2 cells with the learned potential PET-MAD, 64 runs (170 atoms): 2,721 to 7,234 s each on 4 vCPUs (AMD EPYC, Intel Xeon).", "r²SCAN relaxation, 125 runs (170 atoms): 143 to 1,451 s each on 16 vCPUs (AMD EPYC, Intel Xeon).", "HSE06 single point, 4 runs (170 atoms): 526 to 774 s each on 16 vCPUs (AMD EPYC, Intel Xeon)."]}